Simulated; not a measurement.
{"material": "amorphous Si₀.₆Hf₀.₄O₁.₂₂N₀.₅₂ on 4H-SiC", "family": "amorphous insulators on GaN and silicon carbide", "design": {"channel": "4H-SiC", "host": "Si", "guest": "Hf", "share": 0.4, "nitrogen": 0.3}, "what": "one cell of amorphous Si₀.₆Hf₀.₄O₁.₂₂N₀.₅₂", "formula": "Hf17N22O51Si25", "method": "Quenched from the melt with the learned potential PET-MAD, which also gave the vibrations, and relaxed with its cell in r²SCAN (our DFT code). The gap with vibrations is from one snapshot, so its difference from the gap at rest is noisy. A gap is at Γ. It passes over one filled level for every 20 anions, and up to as many empty ones that are spread over fewer than ten atoms. The optical permittivity is from r²SCAN in VASP.", "check_against_measurements": {"summary": "Barriers for holes were compared with 18 photoemission values from three groups, mostly of simple oxides on GaN. A change of insulator within one group's values was 0.63 eV off, against 1.03 eV for predicting no change, but among the metal oxides alone it was hardly better than predicting no change. Barriers for electrons failed the same check (1.6 eV off, no better than no change), and oxynitrides, the interface's own dipole and the other properties are unchecked.", "properties": {"barrier for holes": {"bar": "missed, with an error in a change of 0.63 eV, where 0.5 was allowed and predicting no change gives 1.03", "least_change_taken_as_resolved": "0.65 eV"}}, "failed": {"barrier for electrons": "an error in a change of 1.63 eV, against a bar of 0.50 and 1.60 for predicting no change"}}, "known_limit": "Against 12 measured cases on GaN and SiC, ten of this method's conduction edges were within about 0.8 eV, as often high as low. MgO's was about 3 eV too low, and that of an oxide of Al and Ti 1.5 eV too high. So a change in the barrier for electrons between insulators was no better than predicting none.", "caveats": ["By our own rule, a cell is partly crystallised if its cations' strongest Bragg peak is over half a perfect crystal's. Glassy ones have 0.15 to 0.4 of it, and some lie between.", "The hybrid's gaps of these glasses can miss those of real films by about 2 eV either way. Silica's is 9.9 eV against a measured 8.9 (Afanas'ev and Stesmans, 2000), and MgO's barriers on GaN are 2.3 eV for holes and 0.1 for electrons, against a measured 1.2 and 2.8 (Supardan and colleagues, 2019)."], "quench_ps": 13.8, "partly_crystallised": false, "density_g_cm3": 5.274, "optical_permittivity_zz": 3.497, "gap_ev": {"r2scan": 4.104, "hse06": 5.073, "dielectric_dependent_pbe0": 6.152, "dielectric_dependent_pbe0_with_vibrations": 5.954}, "cations": {"Hf": {"anions_around": 5.941, "median_bond_angstrom": 2.137}, "Si": {"anions_around": 4.0, "median_bond_angstrom": 1.665}}, "largest_force_left_ev_angstrom": 0.042, "structure_from_learned_potential": {"lattice_angstrom": [[11.517, 0.0, 0.0], [0.0, 11.517, 0.0], [0.0, 0.0, 11.517]], "sites_fractional": [["N", 0.9792, 0.8052, 0.9618], ["Hf", 0.9461, 0.5481, 0.2412], ["N", 0.8544, 0.1829, 0.8562], ["N", 0.1231, 0.5329, 0.2957], ["Si", 0.6352, 0.4904, 0.5178], ["O", 0.3903, 0.2175, 0.3867], ["Si", 0.8618, 0.4984, 0.8134], ["Si", 0.9123, 0.7697, 0.8353], ["Si", 0.1269, 0.8429, 0.1761], ["O", 0.8864, 0.8106, 0.5074], ["O", 0.9648, 0.4462, 0.8893], ["Si", 0.6498, 0.3663, 0.9281], ["O", 0.0977, 0.9238, 0.5196], ["Si", 0.3996, 0.7971, 0.6399], ["O", 0.1633, 0.2255, 0.2675], ["O", 0.4766, 0.1014, 0.8668], ["Hf", 0.5372, 0.0214, 0.5978], ["Si", 0.7078, 0.9886, 0.4238], ["N", 0.8377, 0.0383, 0.4869], ["Si", 0.3467, 0.773, 0.0584], ["N", 0.4504, 0.6866, 0.7167], ["N", 0.9644, 0.0557, 0.6746], ["O", 0.5423, 0.3973, 0.467], ["O", 0.5269, 0.5574, 0.854], ["O", 0.0802, 0.2323, 0.7846], ["Si", 0.8588, 0.2162, 0.0021], ["O", 0.6701, 0.9986, 0.9451], ["N", 0.3402, 0.3843, 0.1025], ["Si", 0.2284, 0.5613, 0.395], ["N", 0.7796, 0.9088, 0.3152], ["O", 0.8618, 0.6441, 0.3513], ["Si", 0.0425, 0.3973, 0.9934], ["N", 0.7664, 0.8316, 0.071], ["O", 0.6238, 0.5278, 0.6519], ["O", 0.9838, 0.8075, 0.1973], ["O", 0.3639, 0.7103, 0.9315], ["O", 0.368, 0.9106, 0.0309], ["Hf", 0.2491, 0.8454, 0.4605], ["Si", 0.4346, 0.0764, 0.3816], ["N", 0.5648, 0.4613, 0.2261], ["O", 0.2649, 0.4375, 0.455], ["Si", 0.8995, 0.7666, 0.0841], ["Si", 0.2825, 0.3031, 0.9769], ["N", 0.2123, 0.7369, 0.1178], ["Hf", 0.0513, 0.131, 0.1546], ["Hf", 0.3172, 0.0329, 0.9236], ["Si", 0.9244, 0.1369, 0.5536], ["O", 0.9837, 0.0569, 0.2849], ["O", 0.7408, 0.4533, 0.87], ["O", 0.3854, 0.0488, 0.2518], ["N", 0.6719, 0.8841, 0.5324], ["Hf", 0.3965, 0.3234, 0.5435], ["O", 0.0357, 0.1665, 0.4771], ["O", 0.203, 0.6772, 0.4667], ["Si", 0.877, 0.3919, 0.5592], ["Hf", 0.7035, 0.3767, 0.3142], ["O", 0.7881, 0.8461, 0.8266], ["O", 0.3635, 0.0007, 0.4779], ["O", 0.8603, 0.2548, 0.5956], ["O", 0.5454, 0.4152, 0.0022], ["Hf", 0.9622, 0.9176, 0.3783], ["Hf", 0.8215, 0.9169, 0.6293], ["O", 0.8481, 0.4123, 0.2369], ["Hf", 0.3288, 0.2038, 0.2041], ["Si", 0.2132, 0.2179, 0.7321], ["N", 0.713, 0.2574, 0.0062], ["N", 0.1139, 0.9654, 0.0917], ["N", 0.9861, 0.2738, 0.0483], ["O", 0.0676, 0.4979, 0.0897], ["O", 0.2573, 0.8321, 0.6455], ["O", 0.4568, 0.9111, 0.6994], ["Si", 0.492, 0.382, 0.1265], ["O", 0.8498, 0.1091, 0.0975], ["Si", 0.4845, 0.6933, 0.8627], ["Hf", 0.6702, 0.1361, 0.1445], ["N", 0.3243, 0.2676, 0.8329], ["O", 0.6906, 0.0468, 0.6935], ["O", 0.4148, 0.4458, 0.6687], ["O", 0.5857, 0.7802, 0.9115], ["O", 0.1503, 0.8737, 0.312], ["Si", 0.4561, 0.2191, 0.7842], ["N", 0.5772, 0.0594, 0.4193], ["Hf", 0.7348, 0.7418, 0.4139], ["Hf", 0.5129, 0.6239, 0.2762], ["O", 0.3375, 0.5848, 0.303], ["Hf", 0.2247, 0.5521, 0.1549], ["N", 0.2273, 0.2656, 0.5967], ["Hf", 0.1211, 0.9367, 0.6935], ["O", 0.5093, 0.2386, 0.1505], ["O", 0.411, 0.7797, 0.5013], ["N", 0.7625, 0.4323, 0.4775], ["O", 0.8767, 0.4643, 0.6801], ["Si", 0.9785, 0.1338, 0.7991], ["O", 0.8857, 0.6307, 0.1007], ["O", 0.8705, 0.6386, 0.8225], ["Si", 0.6973, 0.8612, 0.9418], ["O", 0.0204, 0.0345, 0.8927], ["O", 0.1729, 0.3827, 0.9439], ["O", 0.2314, 0.0734, 0.7512], ["N", 0.2625, 0.1649, 0.0374], ["Si", 0.6916, 0.8648, 0.1997], ["O", 0.0007, 0.4034, 0.4919], ["N", 0.6332, 0.7491, 0.2637], ["Hf", 0.6844, 0.1302, 0.8409], ["O", 0.9831, 0.8253, 0.7279], ["O", 0.7126, 0.2111, 0.2866], ["Hf", 0.1332, 0.3026, 0.4502], ["O", 0.1865, 0.8986, 0.8731], ["O", 0.6128, 0.977, 0.1679], ["N", 0.4717, 0.1886, 0.6432], ["Si", 0.498, 0.546, 0.7145], ["O", 0.5832, 0.2887, 0.821], ["O", 0.6107, 0.6093, 0.4405], ["Si", 0.0745, 0.9212, 0.958], ["O", 0.4371, 0.6989, 0.1366]]}, "structure_after_r2scan": {"lattice_angstrom": [[11.34, -0.042, -0.231], [-0.042, 11.409, -0.266], [-0.231, -0.266, 11.84]], "sites_fractional": [["N", 0.9764, 0.8107, 0.9629], ["Hf", 0.9589, 0.5513, 0.2315], ["N", 0.8486, 0.1765, 0.8538], ["N", 0.1345, 0.5547, 0.2959], ["Si", 0.6331, 0.4943, 0.5108], ["O", 0.3863, 0.2223, 0.3834], ["Si", 0.8629, 0.4998, 0.8181], ["Si", 0.9, 0.7748, 0.8393], ["Si", 0.1279, 0.8521, 0.183], ["O", 0.8873, 0.8127, 0.5018], ["O", 0.9727, 0.4551, 0.8912], ["Si", 0.6506, 0.3647, 0.923], ["O", 0.0971, 0.9281, 0.5276], ["Si", 0.3765, 0.8117, 0.6912], ["O", 0.1609, 0.2259, 0.2576], ["O", 0.4849, 0.1151, 0.8684], ["Hf", 0.5256, 0.0017, 0.5768], ["Si", 0.7044, 0.9876, 0.4188], ["N", 0.8327, 0.0391, 0.4882], ["Si", 0.343, 0.7645, 0.0601], ["N", 0.4395, 0.6882, 0.7282], ["N", 0.9582, 0.0568, 0.6728], ["O", 0.5363, 0.3973, 0.4688], ["O", 0.5393, 0.5578, 0.8465], ["O", 0.0773, 0.2343, 0.7807], ["Si", 0.857, 0.2175, 0.9956], ["O", 0.6637, 0.003, 0.9561], ["N", 0.3462, 0.3822, 0.0992], ["Si", 0.2463, 0.5607, 0.3946], ["N", 0.7792, 0.9067, 0.3151], ["O", 0.8666, 0.6435, 0.3377], ["Si", 0.0486, 0.398, 0.9914], ["N", 0.7668, 0.831, 0.0744], ["O", 0.6217, 0.5508, 0.6381], ["O", 0.9849, 0.8111, 0.1969], ["O", 0.358, 0.6936, 0.9371], ["O", 0.3773, 0.8996, 0.0369], ["Hf", 0.2502, 0.8611, 0.4756], ["Si", 0.4321, 0.0851, 0.3676], ["N", 0.5865, 0.4493, 0.215], ["O", 0.2607, 0.4382, 0.4593], ["Si", 0.9025, 0.7663, 0.0813], ["Si", 0.2886, 0.298, 0.968], ["N", 0.2106, 0.7443, 0.1224], ["Hf", 0.0344, 0.1336, 0.1581], ["Hf", 0.3378, 0.0081, 0.9157], ["Si", 0.9222, 0.139, 0.5566], ["O", 0.9743, 0.0589, 0.2845], ["O", 0.7458, 0.4505, 0.8738], ["O", 0.3891, 0.055, 0.2382], ["N", 0.6668, 0.8817, 0.517], ["Hf", 0.3994, 0.3156, 0.5451], ["O", 0.0304, 0.1631, 0.4784], ["O", 0.2591, 0.6875, 0.4605], ["Si", 0.8768, 0.3952, 0.5652], ["Hf", 0.7245, 0.3737, 0.3093], ["O", 0.7737, 0.8466, 0.8387], ["O", 0.356, 0.0065, 0.4524], ["O", 0.8571, 0.2579, 0.5966], ["O", 0.5417, 0.4115, 0.9928], ["Hf", 0.9637, 0.9269, 0.3804], ["Hf", 0.8168, 0.9171, 0.6226], ["O", 0.8736, 0.4037, 0.2432], ["Hf", 0.3234, 0.2044, 0.1861], ["Si", 0.2113, 0.2181, 0.7291], ["N", 0.7113, 0.2578, 0.0026], ["N", 0.1105, 0.9725, 0.0988], ["N", 0.9875, 0.2765, 0.0412], ["O", 0.0809, 0.4967, 0.0925], ["O", 0.2349, 0.8198, 0.656], ["O", 0.4112, 0.9125, 0.7858], ["Si", 0.5001, 0.374, 0.1156], ["O", 0.8525, 0.1119, 0.0891], ["Si", 0.4798, 0.6866, 0.8707], ["Hf", 0.6679, 0.1309, 0.1313], ["N", 0.3265, 0.2758, 0.8242], ["O", 0.6743, 0.0227, 0.6959], ["O", 0.4222, 0.4431, 0.6666], ["O", 0.5761, 0.7796, 0.9283], ["O", 0.1521, 0.8797, 0.3204], ["Si", 0.4559, 0.22, 0.778], ["N", 0.5732, 0.0614, 0.4188], ["Hf", 0.7403, 0.739, 0.4031], ["Hf", 0.5226, 0.608, 0.2644], ["O", 0.3562, 0.5578, 0.3058], ["Hf", 0.239, 0.5584, 0.159], ["N", 0.2256, 0.2644, 0.5972], ["Hf", 0.1087, 0.9364, 0.7051], ["O", 0.5124, 0.2309, 0.1367], ["O", 0.4235, 0.8519, 0.5703], ["N", 0.7648, 0.437, 0.4779], ["O", 0.875, 0.4664, 0.6864], ["Si", 0.9757, 0.1354, 0.799], ["O", 0.8915, 0.6284, 0.0934], ["O", 0.8612, 0.6411, 0.8265], ["Si", 0.6916, 0.8629, 0.9517], ["O", 0.0245, 0.0309, 0.8821], ["O", 0.1764, 0.3781, 0.9415], ["O", 0.2249, 0.0717, 0.744], ["N", 0.2761, 0.1593, 0.0195], ["Si", 0.691, 0.8616, 0.1981], ["O", 0.0025, 0.4033, 0.5042], ["N", 0.6305, 0.7449, 0.2544], ["Hf", 0.6738, 0.1191, 0.8365], ["O", 0.9614, 0.8274, 0.7307], ["O", 0.7178, 0.2067, 0.2756], ["Hf", 0.1313, 0.301, 0.4562], ["O", 0.1863, 0.8967, 0.8806], ["O", 0.6118, 0.9743, 0.1688], ["N", 0.4665, 0.1752, 0.6411], ["Si", 0.5019, 0.5521, 0.7099], ["O", 0.5893, 0.2899, 0.8093], ["O", 0.6122, 0.6069, 0.4267], ["Si", 0.0758, 0.9266, 0.9632], ["O", 0.418, 0.6691, 0.1357]]}, "run_times": ["r²SCAN and HSE06 on the channel's crystal in our DFT code (8 atoms): 8 s on 16 vCPUs (Intel Xeon).", "melt, quench and vibrations of the glass with PET-MAD, 6 runs (115 atoms): 2,382 to 3,202 s each on 4 vCPUs (AMD EPYC).", "r²SCAN relaxation of the glass in our DFT code, 6 runs (115 atoms): 391 to 958 s each on 16 vCPUs (Intel Xeon).", "levels of the glass in our DFT code, once with HSE06 and twice with dielectric-dependent PBE0, 6 runs (115 atoms): 568 to 1,178 s each on 16 vCPUs (Intel Xeon).", "melt and quench of the insulator on the channel with PET-MAD, 10 runs (288 atoms): 1,034 to 2,048 s each on 16 vCPUs (AMD EPYC, Intel Xeon).", "r²SCAN relaxation of the stack in our DFT code, 10 runs (384 atoms): 244 to 732 s each on 16 vCPUs (Intel Xeon)."]}